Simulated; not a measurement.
{"formula": "Mg2HfZrN4", "space_group": "P2/m", "property": "Seebeck coefficient against doping and temperature", "of": {"carriers": "electrons"}, "method": {"name": "Boltzmann equation at a constant relaxation time, on r²SCAN's bands with spin–orbit coupling", "program": "The DFT code and BoltzTraP2 26.3.1", "known_error": "In our only tests with gaps over 1 eV in r²SCAN, on three oxides and TiCoSb, whose gaps reach 2.2 eV, it fell short of all 14 measured coefficients, typically by a third."}, "notes": ["BoltzTraP2 interpolated the bands from 607 k-points that symmetry leaves distinct, and misses further points near the edges by about 2 meV.", "Each mass is that of one parabolic band with as many electrons and the same conductivity or Seebeck coefficient.", "The values without an axis are for grains of all orientations side by side. In so low a symmetry the axes are the conductivity's principal ones, which are found anew at each doping and temperature.", "While one sign of carrier conducts, the coefficient depends on how the relaxation time changes with energy, and not on its length. The second set of values has scattering in proportion to the density of states, which in doped crystals missed measurements by more, nearly always falling short, and sometimes had the wrong sign.", "The highest power factor is sought among the dopings of 10¹⁷ to 10²¹ per cm³ that give the coefficient the carriers' own sign, and leave the Fermi level within 0.5 eV of the gap.", "Doping only moves the Fermi level in the static crystal's bands, which is crude at 10²¹ per cm³. Phonon drag and polarons are left out, and whether the crystal can be so doped or so heated isn't calculated.", "The remaining notes are on the crystal's structure and ground state.", "The gap in r²SCAN is typically 20 to 30% too narrow, by our tests."], "values": {"net_doping_per_cm3": [1e+18, 1e+19, 1e+20, 1e+21], "seebeck_coefficient_microvolt_per_K": {"300 K": [-483, -290, -124, -32], "600 K": [-583, -386, -199, -63], "900 K": [-639, -441, -249, -92]}, "seebeck_coefficient_with_scattering_by_density_of_states_microvolt_per_K": {"300 K": [-396, -214, -84, -16], "600 K": [-516, -321, -148, -34], "900 K": [-577, -380, -194, -53]}, "seebeck_coefficient_by_axis_microvolt_per_K": {"best conducting": {"300 K": [-477, -286, -123, -32], "600 K": [-582, -385, -198, -64], "900 K": [-638, -441, -248, -92]}, "second": {"300 K": [-487, -294, -125, -33], "600 K": [-585, -388, -200, -65], "900 K": [-640, -443, -250, -94]}, "third": {"300 K": [-486, -292, -124, -31], "600 K": [-584, -387, -199, -61], "900 K": [-638, -440, -248, -89]}}, "conductivity_over_relaxation_time_1e18_per_ohm_m_s": {"300 K": [0.069, 0.68, 6.8, 60], "600 K": [0.067, 0.67, 6.6, 60], "900 K": [0.065, 0.65, 6.4, 58]}, "conductivity_over_relaxation_time_by_axis_1e18_per_ohm_m_s": {"best conducting": {"300 K": [0.075, 0.74, 7.2, 63], "600 K": [0.071, 0.71, 7.0, 63], "900 K": [0.069, 0.68, 6.8, 61]}, "second": {"300 K": [0.068, 0.69, 6.9, 63], "600 K": [0.068, 0.68, 6.8, 62], "900 K": [0.067, 0.67, 6.6, 61]}, "third": {"300 K": [0.062, 0.63, 6.3, 55], "600 K": [0.062, 0.62, 6.1, 54], "900 K": [0.06, 0.6, 5.9, 53]}}, "undoped_seebeck_coefficient_microvolt_per_K": {"900 K": -405}, "undoped_seebeck_coefficient_with_scattering_by_density_of_states_microvolt_per_K": {"900 K": -737}, "undoped_seebeck_coefficient_by_axis_microvolt_per_K": {"best conducting": {"900 K": -444}, "second": {"900 K": -442}, "third": {"900 K": -327}}, "undoped_conductivity_over_relaxation_time_1e18_per_ohm_m_s": {"900 K": 0.0016}, "undoped_conductivity_over_relaxation_time_by_axis_1e18_per_ohm_m_s": {"best conducting": {"900 K": 0.0016}, "second": {"900 K": 0.0016}, "third": {"900 K": 0.0015}}, "undoped_carriers_of_each_sign_per_cm3": {"900 K": 1.7e+16}, "fermi_level_above_the_conduction_band_bottom_eV": {"300 K": [-0.07, -0.01, 0.09, 0.35], "600 K": [-0.21, -0.08, 0.06, 0.34], "900 K": [-0.37, -0.19, 0.01, 0.33]}, "conductivity_mass_in_electron_masses": {"300 K": [0.41, 0.41, 0.42, 0.47], "600 K": [0.42, 0.42, 0.42, 0.47], "900 K": [0.43, 0.43, 0.44, 0.48]}, "seebeck_mass_in_electron_masses": {"300 K": [0.92, 0.94, 1.0, 1.1], "600 K": [1.0, 1.0, 1.0, 1.1], "900 K": [1.0, 1.0, 1.0, 1.1]}, "highest_power_factor_over_relaxation_time_1e10_W_per_m_K2_s": {"300 K": 10, "600 K": 29, "900 K": 53}, "doping_at_that_power_factor_per_cm3": {"300 K": 1e+20, "600 K": 3e+20, "900 K": 5e+20}, "seebeck_coefficient_at_that_power_factor_microvolt_per_K": {"300 K": -120, "600 K": -132, "900 K": -136}, "gap_of_these_bands_eV": 1.46}, "structure": {"cell": {"a": 5.445, "b": 3.197, "c": 5.538, "beta": 109.82}, "sites": [["Mg", "1a", 0, 0, 0], ["Mg", "1f", 0, 0.5, 0.5], ["Hf", "1e", 0.5, 0.5, 0], ["Zr", "1g", 0.5, 0, 0.5], ["N", "2m", 0.2625, 0, 0.7561], ["N", "2n", 0.2623, 0.5, 0.2521]], "relaxed_in": "r²SCAN", "starting_structure": "a calculated one from the Alexandria database"}, "ground_state": {"method": "r²SCAN", "program": "dft", "energy_above_hull_meV_per_atom": 13, "magnetic_order": "none"}, "notes_on_the_results": {"notes": ["The bands have a gap of 1.46 eV, against a gap of 1.50 eV without spin–orbit coupling.", "Within 0.3 eV of their bottom, the conduction bands have minima at the zone-boundary point k = (0.5, 0.5, −0.5) (one valley), at Γ (one valley, 0.01 eV higher) and at the zone-boundary point k = (0.5, 0.5, −0.5) (one valley, 0.04 eV higher). Here k is in the reciprocal axes of the conventional cell. Valleys with a barrier of under 15 meV between them count as one.", "The undoped values hang on the gap, and the coefficient above all on the assumption that electrons and holes have the same relaxation time. At 900 K they hold only for a perfect crystal, since a real one's defects can outnumber so few carriers. At 300 and 600 K the gap is too wide for the sums to give them."]}, "run_times": {"this_property": ["r²SCAN+SOC single point with band energies, 3 runs (8 atoms, 96 k-points): from 10 s (bands at 126 k-points) to 19 s (bands at 288 k-points) on 16 vCPUs, summing to 44 s.", "BoltzTraP2, band interpolation and Boltzmann transport (8 atoms, 7 bands, 607 irreducible k-points): 10 s on 4 vCPUs (Intel Xeon).", "BoltzTraP2, band interpolation and search for valleys (8 atoms, 7 bands, 607 irreducible k-points): 7 s on 4 vCPUs (Intel Xeon).", "Together these used 13 vCPU-minutes."]}}